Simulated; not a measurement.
{"formula": "La4OsRhCl2", "space_group": "P2/m", "property": "optical response and colour of a metal", "method": {"name": "r²SCAN+rVV10", "program": "dft", "known_error": "In our tests on 21 metals, its reflectance near 633 nm missed the measured one by 4 percentage points in the median, but by 19 to 28 in copper, TiN and AuAl₂, and in an earlier test by 38 in VN."}, "notes": ["The spectrum is that of independent particles, without local fields or spin–orbit coupling. The free electrons' damping isn't calculated, but taken as 0.1 eV. The transitions between bands are smeared by 0.1 eV, and their lifetimes, which would smooth peaks and dips, are left out.", "A reflectance is a flat surface's at normal incidence, and the colour is that of its mirror reflection in daylight. They and ε are means over polarisations. The film is free-standing and has that mean ε, and the sunlight is AM1.5G. The sphere is far smaller than the wavelength, and a value for a range is a mean over photon energy. The dip is the lowest clear local minimum from 390 to 750 nm, and its place is only rough.", "r²SCAN+rVV10 misplaces the f levels of La, so the transitions from or to them are unreliable.", "The lowest plasmon is taken as the first energy at which ε₁ rises through zero with an ε₂ under 2, or under 5 if that zero is sharp. The strongest peak of energy loss can lie far higher. Over 8 eV ε₁ often grazes zero, so the plasmon can be many eV wide, and another zero could have counted. Its energy hasn't been tested against measurement."], "values": {"unscreened_plasma_energy_of_free_electrons_eV": 2.95, "least_unscreened_plasma_energy_over_polarisations_eV": 1.11, "polarisation_of_plasmon_and_onset": "in the direction in which the crystal conducts best", "lowest_plasmon_eV": 11.09, "interband_onset_eV": null, "reflectance_percent": {"450 nm": 37, "550 nm": 35, "633 nm": 37, "650 nm": 37}, "permittivity_at_633_nm": {"ε1": 7.2, "ε2": 10}, "dip_in_reflectance": {"wavelength_nm": 560, "reflectance_percent": 34}, "interband_ε2": {"0.5 eV": 8.9, "0.75 eV": 18, "1 eV": 12, "1.25 eV": 5.9, "1.5 eV": 5.8, "2 eV": 9.6, "3 eV": 13, "5 eV": 6.7}, "colour_CIELAB": {"L*": 66, "a*": 0, "b*": -3, "C*": 3}, "sunlight_absorbed_by_an_opaque_piece_percent": 60, "daylight_through_a_10_nm_film_percent": 41, "width_of_hyperbolic_range_eV": 0.16, "absorption_of_a_small_sphere_in_water_um2_per_um3": {"400 to 700 nm": 11, "700 to 1350 nm": 7.2}, "mean_interband_ε2_from_800_to_2500_nm": 10}, "structure": {"cell": {"a": 7.117, "b": 4.123, "c": 7.899, "beta": 107.45}, "sites": [["La", "2m", 0.2588, 0, 0.7941], ["La", "2n", 0.2317, 0.5, 0.209], ["Os", "1a", 0, 0, 0], ["Rh", "1e", 0.5, 0.5, 0], ["Cl", "1f", 0, 0.5, 0.5], ["Cl", "1g", 0.5, 0, 0.5]], "relaxed_in": "r²SCAN+rVV10", "starting_structure": "a calculated one from the Alexandria database"}, "ground_state": {"method": "r²SCAN+rVV10", "program": "dft", "energy_above_hull_meV_per_atom": 0, "magnetic_order": "none"}, "notes_on_the_results": {"notes": ["The free electrons' plasma energy is 2.95 eV (3.5 along b, 3.5 along a and 1.1 perpendicular to the ab plane). The plasmon is given for light polarised in the direction in which the crystal conducts best. That polarisation's ε₁ first rises through zero at 1.33 eV, but with an ε₂ of 7.5 that is too damped to count as a plasmon. The lowest zero that is sharp, or has little loss, is the plasmon at 11.09 eV.", "Up to 8 eV, the mean ε₂ of the transitions between bands has local peaks of 19 at 0.8 eV, 11 at 1.8 eV, 13 at 3.1 eV and 13 at 4.0 eV. For light polarised in the direction in which the crystal conducts best, the ε₂ of the transitions between bands is already over 1 at 0.3 eV, the lowest energy that is looked at, so no onset is given. A clear window, in which it stays under 1 just above the plasmon, is looked for only where the plasmon lies under 5 eV.", "Between 0.5 and 5 eV, a small sphere of it in water absorbs with its most prominent peak at 1.27 eV, where its cross-section for each volume is 12 μm² per μm³ and ε is −1.3 + 6.2i for the polarisation that absorbs most. By 5 eV that cross-section has risen further, to 67. The sphere's plasmon needs ε₁ near −3.5 and a small ε₂.", "From 0.34 eV to 0.50 eV the crystal is hyperbolic: ε₁ is negative for one polarisation and positive for another, and in both larger in size than ε₂. The loss matters least at 0.37 eV, where ε is −58 + 33i along a and 5.5 + 3.2i perpendicular to the ab plane. Its lower end is set by the positive ε₁, and just beyond it ε is 3.3 + 4.0i perpendicular to the ab plane. Its upper end is set by the negative ε₁, and just beyond it ε is −20 + 21i along a."]}, "run_times": {"this_property": ["r²SCAN+rVV10 single point with independent-particle optics (8 atoms, 270 k-points, 165 bands, k·p interpolation between the k-points): 87 s on 16 vCPUs (Intel Xeon)."]}}